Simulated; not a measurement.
{"formula": "SrCo2Ga", "space_group": "P6_3/mmc", "property": "Bader charges", "method": {"name": "r²SCAN, with Bader's analysis of the density", "program": "our DFT code", "known_error": "In our tests on over 100 crystals, our DFT code's and VASP's mean charges of an element differed by 0.01 e in the median, and by about 0.3 e at most, in perchlorates, where our DFT code's match a calculation with all the electrons."}, "notes": ["A Bader charge is not an oxidation state: in a salt it's usually smaller, and in an alloy it also counts how the atoms share the space.", "Our own script averages the atoms' charges, and gives any maximum of the density on a bond between two like atoms of a non-metal or metalloid to those atoms.", "Electrons between the atoms, as in an electride, count as an atom's unless the density has a maximum there.", "The remaining notes are on the crystal's structure and ground state.", "r²SCAN puts the magnetic metals Cr, Fe and Co too low in energy beside many of their compounds, so one that has been made can seem unstable, most of all where that element is among its competing phases.", "r²SCAN can give a metal moments that are too large, or that the real one lacks, and can choose the wrong order."], "values": {"mean_charges_e": {"Sr": 1.33, "Co": -0.5, "Ga": -0.33}, "mean_basin_volumes_Å3": {"Sr": 21.9, "Co": 18.9, "Ga": 21.5}}, "structure": {"cell": {"a": 4.163, "c": 10.837}, "sites": [["Sr", "2c", "1/3", "2/3", 0.25], ["Co", "4f", "1/3", "2/3", 0.517], ["Ga", "2a", 0, 0, 0]], "relaxed_in": "r²SCAN", "starting_structure": "a calculated one from the Alexandria database"}, "ground_state": {"method": "r²SCAN", "program": "our DFT code", "energy_above_hull_meV_per_atom": 116, "magnetic_order": "antiferromagnetic"}, "run_times": {"this_property": ["Our DFT code, r²SCAN single point with Bader charges (8 atoms, 720 k-points, spin-polarised): 31 s on 16 vCPUs (Intel Xeon)."]}}